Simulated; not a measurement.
{"material": "amorphous Ta₅₉Nb₄₁ oxide", "nominal_atomic_percent": {"Nb": 11.71, "O": 71.43, "Ta": 16.86}, "how_its_cells_were_made": "The learned potential PET-MAD-S 1.6 cooled 6 melts of about 98 atoms (starting temperature 4100 to 4300 K) at 89 to 95 K/ps, with its pressure corrected to DFT's, to 45% of their starting temperature, and then to 300 K in a few ps. VASP, in r²SCAN+rVV10 without spin, then relaxed each glass's atoms and volume at 0 K. Springs kept the hot anions from pairing. So fast a quench leaves more disorder than a real glass has, and the composition may really crystallise or unmix.", "cells": 6, "density": {"method": "The volume that VASP's r²SCAN+rVV10 gave after the learned potential's quench.", "known_error": "It was 4% from the measured density (root mean square) in 45 oxide glasses and dense films.", "g_per_cm3": 6.0}, "thermal_conductivity": {"method": "Calculated by the harmonic theory of Allen and Feldman, in r²SCAN+rVV10 without spin, by our plane-wave PAW DFT code. That relaxed each cell's atoms again at its volume, to 0.003 eV/Å, and found its force constants by perturbation theory, at 500 eV and Γ. They were interpolated to 4×4×4 wavevectors, with the long-ranged forces of the Born charges. A mode's diffusivity sums its couplings to the others by the heat flux, and we gave that sum's delta function a Gaussian's standard deviation of 1.1 meV, which is four spacings of the lower half of the modes. The modes have Bose–Einstein statistics, and the structure is frozen at every temperature. Anharmonicity, the long free paths of sound waves, any electrons' heat and a film's interfaces are left out.", "known_error": "It usually reads low, and it failed its check on films. For about 55 bulk oxide glasses at room temperature, it gave a median 0.8 of the measured value, and 0.65 to 1.1 for eight in ten. About a quarter of those were measured as diffusivities, which we multiplied by our own heat capacities. For 19 oxide and nitride films the median was 0.8 too, but that range was 0.5 to 1.6, and it predicted the changes between one laboratory's films no better than assuming none. In–Zn and In–Ga–Zn oxides read 0.45 to 0.75, and no oxide of Hf or Zr could be checked. Other temperatures are nearly unchecked, and the cold values can be much lower still, as Si₃N₄'s was at 100 K.", "numerical_tests": "In tests on three to fourteen oxide cells each, other k-points, a higher cutoff or HSE06 moved the value at 300 K by under 2%. Twice the atoms moved Al₂O₃'s by 2%, and SiO₂'s by −1 ± 8%. VASP's force constants, with our own sum, agreed within 3% in two cells.", "cautions": ["Some of these results are doubtful; see the notes after them."], "at_300_k_w_per_m_k": 0.682, "its_standard_error_over_the_cells": 0.02, "by_cell_at_300_k_w_per_m_k": {"1": 0.714, "2": 0.638, "3": 0.672, "4": 0.684, "5": 0.734, "6": 0.65}, "thermal_diffusivity_at_300_k_mm2_per_s": 0.325, "by_temperature_w_per_m_k": {"100 K": 0.363, "150 K": 0.488, "200 K": 0.574, "250 K": 0.636, "300 K": 0.682, "400 K": 0.742, "500 K": 0.778, "600 K": 0.8}, "notes_on_the_results": {"cautions": ["In cells 1 and 2, some interpolated modes away from Γ are imaginary, and are left out."]}}, "minimum_thermal_conductivity": {"method": "Cahill and Pohl's formula, for comparison, with the speeds of sound from Voigt's averages of VASP's r²SCAN+rVV10 elastic constants. For those a learned potential proposed how the ions follow a strain.", "known_error": "For about 75 oxides and nitrides, the value at 300 K was a median 1.0 times the measured one, and 0.7 to 1.6 for eight in ten. Such cells' Young's moduli average about a fifth under the measured ones, so the speeds are probably a tenth low.", "longitudinal_and_transverse_speeds_km_per_s": [3.92, 2.22], "at_300_k_w_per_m_k": 0.73, "at_high_temperature_w_per_m_k": 0.78}, "thermodynamics": {"method": "Our harmonic sums over the same r²SCAN+rVV10 modes of our DFT code, at constant volume.", "known_error": "They weren't checked against measurements. They leave out anharmonicity, expansion, the glass transition and the configurational entropy.", "heat_capacity_j_per_g_k": {"100 K": 0.151, "150 K": 0.223, "200 K": 0.277, "250 K": 0.318, "300 K": 0.349, "400 K": 0.391, "500 K": 0.415, "600 K": 0.43}, "vibrational_entropy_at_300_k_j_per_k_and_mole_of_atoms": 20.3, "zero_point_energy_mev_per_atom": 71.4}, "vibrations": {"method": "Our sums over the same harmonic r²SCAN+rVV10 modes and Allen–Feldman diffusivities of our DFT code, with the cells pooled. A participation ratio is 1 where all atoms share a mode's energy equally.", "known_error": "They weren't checked against measurements. In four cells of various glasses, VASP's wavenumbers agreed within about 5 cm⁻¹ (root mean square). So small a cell describes the lowest band poorly, and overstates a localised mode's participation ratio.", "columns": ["per cent of the modes", "their mean diffusivity in mm²/s", "per cent of the conductivity at 300 K", "their mean participation ratio at Γ", "per cent of the infrared intensity at Γ, by the Born charges of every cell"], "by_wavenumber_per_cm": {"0 to 100": [10.7, 0.532, 23.6, 0.26, 0.9], "100 to 200": [17.4, 0.364, 25.2, 0.39, 5.5], "200 to 300": [17.7, 0.335, 21.8, 0.42, 12.9], "300 to 400": [14.1, 0.272, 12.7, 0.38, 10.5], "400 to 500": [11.2, 0.174, 5.6, 0.25, 10.4], "500 to 600": [7.0, 0.176, 2.9, 0.16, 19.1], "600 to 700": [9.0, 0.236, 4.2, 0.22, 27.3], "700 to 800": [3.6, 0.166, 1.0, 0.17, 8.1], "800 to 900": [3.9, 0.39, 1.8, 0.23, 2.9], "900 to 1000": [4.8, 0.227, 1.1, 0.17, 2.2], "1000 to 1100": [0.4, 0.058, 0.0, 0.09, 0.1]}}, "dielectric_response": {"method": "Perturbation theory in r²SCAN+rVV10 by our DFT code, on a shifted 2×2×2 mesh, with the ions' part from the harmonic modes at Γ. One soft mode can dominate that part in a cell, so these are medians over every cell.", "known_error": "These weren't themselves checked against measurements. In 356 oxide cells both constants were a median 2% above those of a method in VASP, whose static constant erred by about 25% against measured oxides. That one was 1.6 to 1.8 times too high for five of nine films with much La or Zr, and only 0.4 to 0.6 of the four highest measured constants, those of Nb₂O₅, SrTa₂O₆, LaLuO₃ and a bismuth borate.", "electronic_dielectric_constant": 4.27, "static_dielectric_constant": 23.0, "mean_born_charges_e": {"Nb": 6.2, "O": -2.51, "Ta": 6.32}}, "run_times": ["r²SCAN+rVV10 relaxation, perturbation theory with a field and Allen–Feldman sums in our DFT code, 6 runs (98 atoms): 465 to 690 s each on 16 vCPUs (AMD EPYC)."]}